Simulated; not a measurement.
{"film": "amorphous In–Ge oxide (In:Ge = 5:1)", "defect": "a proton", "series": "Protons in whole cells of amorphous oxides, from film to film", "method": "Plane-wave PAW DFT in our DFT code, at the one k-point (¼, ¼, ¼) and at the film's own fixed lattice. r²SCAN found the structures, with the middle of a smooth cutoff at 330 eV in the searches and then at 540 eV. HSE06, DD-PBE0 and HISS are single points at those structures, at 510 eV. DD-PBE0 has 1/ε∞ = 0.26 of exact exchange, by the film's calculated ε∞, and HISS is a double range-separated hybrid. An even number of electrons was relaxed without spin, and then tested for a lower magnetic state in r²SCAN, but not in the hybrids. \"HSE06, relaxed\" has each structure converged again in HSE06. The search alone was at the k-point (½, ½, ½). A site is named by the metals about its O in the perfect film. The proton was relaxed from three starts on every O, and from more on the lower ones, with no anneal of the film. The hydride was relaxed in holes throughout the cell, and again about the lowest. A minimum or a hop wasn't kept if its atoms that move over 0.5 Å are 20 or more, and form a chain across the cell, and so join their own images. A glass can relax for good when it's disturbed. So at low or limiting minima the defect was undone and the film relaxed, and any gain of over 0.05 eV was added back there, and at each minimum that is nearer to that film than to the first. That test can miss a gain, so a low site may still owe some of its depth to one. It can also find a gain that a form hadn't taken, which puts that form too high. At −1, H was also searched throughout the cell as a hydroxyl beside two electrons that metals trap, mostly by drawing two metals together as the O between them made way, or by making room for a lone pair on any Sn, Sb or Ge. That search was at (¼, ¼, ¼), and passed over any form whose undoing left the glass itself lower. Each such form has its own correction for images. It had no hops, so how fast it arises is unknown. The table's energies are r²SCAN single points at 540 eV on the search's structures. An O's lowest minimum may also be one that the search for hops came upon, and the low sites were searched hardest. The cell's lowest were relaxed again at 540 eV. A formation energy has the Fermi level at the same method's conduction edge, with the atoms at rest, counts O from ½O₂ and H from ½H₂, and has Kumagai and Oba's correction for a charge's images, as the mean over the cell's converged structures at that charge. The level is the Fermi level at which the lowest forms that were found at the two charges tie, wherever they lie in the cell. It's counted from that edge, so one in the gap is negative. Lengths, charges and harmonic wavenumbers are r²SCAN's. A metal counts as bonded to O and to H within 2.65 and 2.45 Å for In and 2.35 and 2.1 Å for Ge. A bond to O is broken or made if it passes that by 0.15 Å on both sides.", "film's_making": "The film is modelled by 6 cubic and periodic cells of 155 atoms, with no surface and no hydrogen of their own. They're fully oxidised (In at +3, Ge at +4), so no cation dopes them, and they have no carriers. A learned potential cooled each from a melt, at 30 K/ps from 1,900 to 700 K, at no pressure. Its cations began mixed at random, and cells so small can't show whether they would separate. 1 more of this film's cells was dropped for beginning to crystallise. r²SCAN relaxed the cells to zero pressure, though a cube keeps a shear stress, mostly of 1 to 2 GPa, and aged them: it put a vacancy (neutral, and +2) or a proton at each O, or a hydride beside each metal atom, relaxed, undid that and relaxed again, and kept forms that were over 0.04 eV lower with no O–O or metal–metal bond. A wider search can still find lower ones. A sputtered or ALD film isn't made so, and its structure may differ.", "known_errors": "The following tests are of the same methods in amorphous In–Ga–Zn oxides, and not in this film. In six cells of different compositions, r²SCAN's search for the proton went on with more starts at every O and about 70% more hops, which lowered the lowest site in one, by 0.06 eV. An anneal by a learned potential, of 32 ps at up to 900 K, then led to a deeper site in two, by 0.12 and 0.18 eV (9 and 15% of the long-range barrier), or in all six, by up to 0.5, if changes that span the cell count. None of those cells was of lowered density. Some of a site's depth in a hybrid may be a gain of the film's that r²SCAN lacks. The remaining tests were of defects at single sites in such films. Forms in five compositions were relaxed again in cells eight times as large, in r²SCAN at the lower cutoff and with no new search. Some bare vacancies then gave their electrons to the band, and fell by 0.4 to 1.5 eV (30% of r²SCAN's gap or more), so the small cell can hold forms that a film wouldn't. They were all three neutral ones whose filled level lay within 0.3 eV of the conduction edge, three of 13 from there to 0.7, and seven of nine at +1 within 0.6, but none of 13 deeper forms. With electrons kept at the defect, 39 levels moved by 0.05 eV (root mean square; 4% of that gap), and 81 formation energies by 0.06, but 20 others, in which more than five atoms move over 0.5 Å, by 0.18 (15%). At the same structures, 16 r²SCAN levels differed in VASP by 0.04 eV, and 40 formation energies by 0.07 (root mean squares; 3 and 5% of the gap). From each method's conduction edge, 29 levels lay on average 0.57 eV higher in r²SCAN than in the RPA with G₀W₀'s edge, and 0.40 higher in HSE06 (19 and 14% of G₀W₀'s gap). DD-PBE0's and HISS's differed from the RPA's by 2 and 5% of it (root mean squares), though their gaps are 17% wider. Those tests were made before the hydroxyl was searched at −1. With about twice the starts its energy stayed within 0.05 eV at 17 of 24 sites, fell at six, by up to 0.3 eV (about 25% of r²SCAN's gap), and rose at one, by 0.4. A site then also starts from the whole cell's other minima, which lowered about one in eight, by a median of 0.3 eV and up to 1.2. Others may be missed by as much. In cells eight times as large, 20 forms with two electrons trapped beside one H were relaxed again too. Five of the nine whose filled level lay over r²SCAN's conduction edge or within 0.3 eV of it gave them to the band, but none of 11 deeper ones. With their electrons kept, their levels moved by 0.05 eV (root mean square; 3% of r²SCAN's gap). With the hydroxyl, 13 r²SCAN levels differed in VASP by 0.02 eV (2% of the gap), and 11 lay on average 0.57 eV over the RPA's, HSE06's 0.36 over, DD-PBE0's 0.04 under and HISS's 0.06 over (19, 12, 1 and 2% of G₀W₀'s gap). The correction for images puts its whole charge at the H, which by a model of two point charges lowers its level by about 0.02 eV.", "lab_check": "Nothing that this method gives for defects in this film has been checked against measurements. Against six measured amorphous oxides with Sn or Mg, HSE06's gaps were on average 31% too narrow, and HISS's and DD-PBE0's 12 and 15% off (root mean squares). What follows is of the same method in oxides of In, Ga and Zn alone. We found no measured thermodynamic level or formation energy of this defect in an amorphous film, so those and their trends with composition are unchecked. r²SCAN and HSE06 make H a shallow donor in crystalline ZnO, In₂O₃ and β-Ga₂O₃, as H or muonium is observed to be, while DD-PBE0 and HISS put its (+1/−1) level 0.3 eV under β-Ga₂O₃'s conduction edge. In dense amorphous InGaZnO₄ each method makes the lowest H⁺ stabler than the lowest H⁻ up to the conduction edge, in all eight cells, and in HSE06 no neutral atom was stable at any of 58 sites, as measured carriers and muons imply. A hydroxyl beside two trapped electrons, which was searched after that check, is stabler than the cell's lowest H⁺ at the edge in one of them in DD-PBE0 and HISS, and in none in r²SCAN or HSE06. With no bar set, H⁻'s filled level there (at the 50 or so sites where it stood out from the valence band) was on average 27% shallower in HSE06 than a measured state that grows with H but may be OH's, and 3 to 6% deeper in HISS and DD-PBE0. Five of hydrogen's harmonic wavenumbers in crystalline ZnO and In₂O₃ were 5.3% from measured ones in r²SCAN (root mean square, with the stretches' anharmonicity taken out), which just misses our bar of 5%. HSE06's gap of amorphous InGaZnO₄ is 21% under measured ones, and DD-PBE0's and HISS's are 8 to 9% over.", "cell": {"name": "cell 1", "atoms": "In50 Ge10 O95", "side_Å": 12.62, "film's_density_g/cm³": 6.45, "defects_per_cm³": "5e+20"}, "table_in_r²SCAN": {"columns": "the O and its metals; and at its lowest minimum, H's distances to that O and to the next in Å, the furthest move of an atom of the film in Å, and the energy. Energies are in eV, over the table's lowest.", "rows": ["60 In2Ge 0.990 1.76 0.3 0.51", "61 In3 1.036 1.52 0.2 0.15", "62 In4 0.970 2.09 0.5 0.35", "63 In4 0.983 1.81 0.4 0.34", "64 In3 0.989 1.84 0.6 0.19", "65 In4 0.967 2.55 0.7 0.51", "66 In3 1.012 1.60 0.3 0.08", "67 In3Ge 1.019 1.50 0.3 0.51", "68 In4 1.004 1.66 0.8 0.94", "69 In3Ge 0.987 1.90 0.5 0.83", "70 In4 0.991 1.85 0.8 1.48", "71 In4 0.970 2.27 0.8 0.57", "73 In3Ge 0.970 2.31 0.7 0.79", "74 InGe 0.993 1.60 0.5 0.27", "75 In4 0.973 2.17 0.5 0.94", "76 In4 1.016 1.53 0.7 0.18", "77 In2Ge 0.963 2.54 0.2 0.36", "78 In4 0.982 1.89 0.6 0.62", "79 In2Ge 1.003 1.71 0.5 0.62", "80 In4 1.033 1.51 0.8 0.61", "81 Ge2 1.027 1.50 0.4 0.67", "82 In2Ge 0.996 1.66 0.9 0.41", "83 In2Ge 1.009 1.69 0.3 0.87", "84 In4 0.986 1.70 0.5 0.82", "85 In4 0.972 2.48 0.7 0.88", "86 In4 1.072 1.35 0.6 0.60", "88 In4 1.008 1.60 0.8 0.20", "89 In4 0.978 1.97 0.5 0.74", "90 In4 1.018 1.56 0.4 0.56", "91 In4 0.995 1.72 0.5 0.63", "92 In3Ge 1.008 1.58 0.8 0.51", "93 In2Ge 1.048 1.47 0.3 0.78", "94 InGe2 0.972 2.42 0.7 0.44", "95 In2Ge 0.996 1.75 0.7 0.00", "96 In3Ge 1.038 1.52 0.3 0.28", "97 In2Ge 1.018 1.55 1.2 0.49", "99 In2Ge 1.076 1.40 0.5 0.63", "100 In2Ge 1.016 1.58 0.5 0.46", "101 In3 1.005 1.62 0.3 0.48", "102 In3 0.996 1.61 0.7 0.03", "103 In4 1.019 1.61 0.5 0.41", "104 In3 0.996 1.80 0.7 0.06", "105 In3 0.983 1.77 0.8 0.17", "106 In4 1.009 1.68 0.6 0.30", "107 In4 0.970 2.17 0.5 0.60", "108 In4 1.031 1.49 0.3 0.38", "109 In2Ge 1.004 1.66 0.8 0.87", "110 In3 0.981 1.86 0.3 0.01", "111 In4 0.969 2.35 1.1 0.40", "112 In4 1.047 1.41 1.3 0.11", "113 In2Ge 1.033 1.50 0.5 0.70", "114 In3Ge 0.973 2.21 0.6 0.97", "115 In3 1.009 1.65 0.5 0.60", "116 In3Ge 0.989 1.70 0.7 0.59", "117 InGe2 0.991 1.78 0.5 0.44", "118 In3 0.973 2.16 0.2 0.12", "119 In3Ge 0.976 2.07 0.6 0.47", "120 In3Ge 1.017 1.67 0.3 1.31", "121 In2Ge 1.004 1.75 0.5 0.45", "122 In3 0.974 2.19 0.8 0.25", "123 In3Ge 0.974 1.84 0.5 0.59", "124 In3Ge 0.989 1.74 0.5 0.44", "125 In2Ge 1.021 1.65 0.4 0.88", "126 In2Ge 1.033 1.51 0.3 0.66", "127 In2Ge 1.058 1.45 0.5 0.91", "128 In3 0.976 2.08 0.3 0.40", "129 In2Ge 0.974 2.25 0.4 0.42", "130 In4 1.037 1.45 0.6 0.74", "131 In2Ge 0.991 1.89 0.4 0.38", "132 In2Ge 1.044 1.51 0.5 0.59", "133 In3 0.970 2.48 0.5 0.19", "134 In4 0.977 2.01 0.9 0.54", "135 In2Ge 0.973 2.52 1.0 0.63", "136 In4 1.064 1.41 1.0 0.24", "137 In3Ge 1.096 1.29 0.6 0.52", "138 In3 0.981 2.11 0.2 0.22", "139 In4 0.975 2.18 0.5 0.17", "140 In4 0.967 2.40 0.5 0.37", "141 In3 0.980 1.71 0.3 0.20", "142 In3 1.024 1.53 0.6 0.29", "143 In3Ge 0.978 1.96 0.8 1.04", "145 In4 0.981 1.75 0.3 0.39", "146 In3 1.039 1.47 0.6 0.47", "147 In3 0.989 1.70 0.5 0.45", "148 In2Ge 1.032 1.49 1.3 0.22", "149 In3 0.985 1.78 0.2 0.24", "150 In3Ge 1.046 1.44 0.7 0.47", "151 In2Ge 0.974 2.27 0.3 1.22", "152 In4 0.995 1.76 1.3 0.66", "153 In4 0.977 1.98 0.5 0.82", "154 In2Ge 1.068 1.38 0.5 0.64"], "mean_eV": 0.51, "standard_deviation_eV": 0.29, "mean_by_metals_eV": {"In3": "0.24 at 19 sites", "In4": "0.55 at 31 sites", "In2Ge": "0.60 at 23 sites", "In3Ge": "0.67 at 14 sites"}}, "O_on_which_no_minimum_was_kept": {"In3Ge": 2, "In2Ge": 1, "In4": 1}, "cell's_gap_eV": {"r²SCAN": 1.35, "HSE06": 2.33, "DD-PBE0": 3.12, "HISS": 3.3, "HSE06, relaxed": 2.38}, "lowest_at_charge_+1": [{"site": "O 95 (In2Ge)", "its_metals_in_the_perfect_film_(and_how_many_O_each_has)": "Ge at 1.86 Å (5 O), In at 2.09 Å (6 O), In at 2.10 Å (7 O)", "hydrogen_is": "a hydroxyl", "hydrogen": [{"nearest_O_Å": 0.996, "next_O_Å": 1.74, "between_those_O_Å": 2.73, "nearest_O's_metals": "Ge at 2.05 Å (5 O), In at 2.21 Å (6 O), In at 2.24 Å (7 O)", "Bader_charge_e": 0.62}], "H's_wavenumbers_cm⁻¹": [3102, 1081, 1002], "film's_change": {"furthest_move": "O by 0.67 Å", "move_over_0.5_Å": "2 O", "bonds_broken": "1 In–O", "bonds_made": "2 In–O"}, "atoms_within_3.5_Å_xyz": "H 0.00 0.00 0.00; O -0.25 -0.85 -0.45; O 0.65 1.49 0.65; O -1.48 0.88 -2.02; In -0.60 2.50 -0.75; In -1.98 -1.70 0.70; Ge -1.19 -0.87 -2.27; In 1.58 -1.94 -1.06; O -2.77 0.42 0.40; In 2.70 0.83 0.33; O -0.18 -2.05 2.00; O 2.59 -1.40 0.69; O 0.97 1.93 -2.13; O 2.74 -0.23 -1.64; O 0.39 -1.37 -2.90; O -2.22 -2.09 -1.53", "formation_energy_eV": {"r²SCAN": -1.2, "HSE06": -1.07, "DD-PBE0": -0.74, "HISS": -0.75, "HSE06, relaxed": -1.05}}, {"site": "O 110 (In3)", "its_metals_in_the_perfect_film_(and_how_many_O_each_has)": "In at 2.05 Å (7 O), In at 2.08 Å (6 O), In at 2.09 Å (6 O)", "hydrogen_is": "a hydroxyl", "hydrogen": [{"nearest_O_Å": 0.981, "next_O_Å": 1.86, "between_those_O_Å": 2.67, "nearest_O's_metals": "In at 2.17 Å (6 O), In at 2.23 Å (6 O), In at 2.24 Å (6 O)", "Bader_charge_e": 0.61}], "H's_wavenumbers_cm⁻¹": [3447, 1075, 853], "film's_change": {"furthest_move": "O by 0.31 Å"}, "atoms_within_3.5_Å_xyz": "H 0.00 0.00 0.00; O 0.27 -0.76 -0.56; O 0.31 1.83 0.06; O -2.08 0.71 -0.74; In 1.77 0.34 -1.69; In -1.73 -1.24 -1.42; In 1.58 -1.80 0.91; Ge -1.00 2.15 -1.22; O -0.34 -2.03 1.71; O -1.20 0.52 2.48; O 1.65 0.27 2.30; O 0.09 1.56 -2.48; In 0.39 2.04 2.21; O 3.02 -0.42 0.17; Ge -1.05 -1.11 3.03", "formation_energy_eV": {"r²SCAN": -1.19, "HSE06": -1.05, "DD-PBE0": -0.72, "HISS": -0.69, "HSE06, relaxed": -1.02}}, {"site": "O 102 (In3)", "its_metals_in_the_perfect_film_(and_how_many_O_each_has)": "In at 2.05 Å (5 O), In at 2.06 Å (7 O), In at 2.19 Å (6 O)", "hydrogen_is": "a hydroxyl", "hydrogen": [{"nearest_O_Å": 0.996, "next_O_Å": 1.61, "between_those_O_Å": 2.59, "nearest_O's_metals": "In at 2.09 Å (5 O), In at 2.12 Å (6 O), In at 2.32 Å (6 O)", "Bader_charge_e": 0.62}], "H's_wavenumbers_cm⁻¹": [3037, 1167, 985], "film's_change": {"furthest_move": "In by 0.70 Å", "move_over_0.5_Å": "1 In", "bonds_broken": "2 In–O", "bonds_made": "1 In–O"}, "atoms_within_3.5_Å_xyz": "H 0.00 0.00 0.00; O 0.82 -0.24 0.52; O -1.11 0.49 -1.05; In 2.13 -1.04 -0.95; Ge 0.25 0.96 -2.39; In 1.23 1.14 2.03; O 1.56 1.60 -1.43; O -1.01 1.15 2.18; O 0.48 -0.79 -2.53; In -2.09 1.67 0.42; O 0.59 -2.73 -0.33; In -1.48 -2.38 -0.62; O -1.26 -2.03 1.62; In 1.01 -2.22 1.72; O -0.75 3.30 0.32; O -3.41 0.02 0.75", "formation_energy_eV": {"r²SCAN": -1.17, "HSE06": -1.09, "DD-PBE0": -0.75, "HISS": -0.78, "HSE06, relaxed": -1.07}}], "lowest_H⁻_at_charge_−1,_from_159_starts": [{"hydrogen_is": "H on metal", "hydrogen": [{"nearest_O_Å": 2.506, "its_metals": "In at 1.82 Å (5 O), In at 1.98 Å (5 O)", "Bader_charge_e": -0.42}], "H's_wavenumbers_cm⁻¹": [1586, 678, 642], "film's_change": {"furthest_move": "O by 1.74 Å", "move_over_0.5_Å": "2 O", "bonds_broken": "2 In–O and 1 Ge–O", "bonds_made": "2 In–O"}, "atoms_within_3.5_Å_xyz": "H 0.00 0.00 0.00; In -1.36 -0.17 1.19; In 0.94 0.96 -1.46; O 2.48 0.30 -0.18; O 0.73 2.18 1.32; O -2.42 -1.07 -0.43; O -1.17 1.83 -1.76; O -0.07 -0.51 -2.84; O -0.91 -2.30 1.70; O 1.17 -2.38 -1.42; In -2.30 0.00 -2.29; O -0.75 0.45 3.13; O -2.29 2.00 1.20; In -0.30 -3.30 -0.21; In 2.58 1.20 1.71", "formation_energy_eV": {"r²SCAN": 1.42, "HSE06": 1.27, "DD-PBE0": 0.92, "HISS": 0.76, "HSE06, relaxed": 1.24}}, {"hydrogen_is": "H on metal", "hydrogen": [{"nearest_O_Å": 2.401, "its_metals": "In at 1.77 Å (5 O)", "Bader_charge_e": -0.42}], "H's_wavenumbers_cm⁻¹": [1635, 801, 542], "film's_change": {"furthest_move": "O by 0.67 Å", "move_over_0.5_Å": "1 O", "bonds_made": "2 In–O"}, "atoms_within_3.5_Å_xyz": "H 0.00 0.00 0.00; In -1.48 0.74 0.63; O 0.69 -2.30 -0.12; O 2.31 0.81 -0.33; In 1.61 1.25 1.54; O -0.68 2.31 -0.90; In 0.95 1.42 -2.01; In 0.20 -1.92 1.90; O -0.28 1.00 2.52; O -1.80 -1.39 1.61; O 0.02 -0.27 -2.90; O 2.08 -0.87 1.99; In -0.06 -2.23 -2.09; O -3.18 0.25 -0.50; In 2.79 -1.64 -0.06; O -2.23 -2.08 -1.56", "formation_energy_eV": {"r²SCAN": 1.56, "HSE06": 1.43, "DD-PBE0": 1.08, "HISS": 1.02, "HSE06, relaxed": 1.38}}], "level_(+1/−1)_with_H⁻_alone_at_−1,_from_the_conduction_edge_eV": {"r²SCAN": 1.31, "HSE06": 1.18, "DD-PBE0": 0.84, "HISS": 0.77, "HSE06, relaxed": 1.15}, "methods_agree_on_its_sign": true, "lowest_hydroxyls_beside_two_trapped_electrons_at_charge_−1,_from_344_starts": [{"hydrogen_is": "a hydroxyl", "hydrogen": [{"nearest_O_Å": 0.978, "next_O_Å": 2.23, "between_those_O_Å": 3.12, "nearest_O's_metals": "In at 2.16 Å (6 O), In at 2.37 Å (6 O), In at 2.48 Å (5 O)", "Bader_charge_e": 0.59}], "trapped_electrons": {"of_the_highest_filled_level": "In with 5 O has 20% (and gains 0.53 e), In with 5 O has 12% (and gains 0.31 e)", "closest_of_those_metals": "In–In at 2.80 Å, against 3.14 in the perfect film"}, "H's_wavenumbers_cm⁻¹": [3545, 914, 771], "film's_change": {"furthest_move": "O by 0.95 Å", "move_over_0.5_Å": "1 O", "bonds_broken": "2 In–O"}, "atoms_within_3.5_Å_xyz": "H 0.00 0.00 0.00; O 0.16 0.88 -0.39; O -1.13 -1.91 0.14; O 1.15 -1.12 1.87; In 1.95 1.53 0.62; O 2.20 -0.39 -1.66; In 0.50 0.50 -2.70; O 0.07 -1.55 -2.36; O -2.37 0.90 1.28; In -1.83 2.34 -0.09; In -2.86 -0.79 0.28; Ge 1.70 -2.16 -1.55; Ge -1.15 -2.59 -1.54; In -0.42 -2.69 1.98", "formation_energy_eV": {"r²SCAN": 0.58, "HSE06": 0.39, "DD-PBE0": 0.08, "HISS": 0.19, "HSE06, relaxed": 0.23}, "notes": ["Here, in r²SCAN and HSE06, the highest filled level lies over the conduction edge or within 0.3 eV of it, so in a larger cell the band may take its electrons."]}, {"hydrogen_is": "a hydroxyl", "hydrogen": [{"nearest_O_Å": 1.047, "next_O_Å": 1.4, "between_those_O_Å": 2.44, "nearest_O's_metals": "Ge at 1.80 Å (3 O), In at 2.11 Å (6 O)", "Bader_charge_e": 0.64}], "trapped_electrons": {"of_the_highest_filled_level": "Ge with 3 O has 26% (and gains 0.97 e)"}, "H's_wavenumbers_cm⁻¹": [2140, 1314, 1108], "film's_change": {"furthest_move": "O by 1.44 Å", "move_over_0.5_Å": "7 O and 4 In", "bonds_broken": "6 In–O and 4 Ge–O", "bonds_made": "9 In–O"}, "atoms_within_3.5_Å_xyz": "H 0.00 0.00 0.00; O 0.51 0.88 -0.24; O -0.60 -1.24 0.23; Ge 0.29 2.41 0.69; O -1.10 1.59 1.69; In 1.36 -2.15 0.75; In -1.40 -0.65 2.19; In 1.85 0.79 -1.87; O 2.67 -0.54 0.49; In -2.30 -1.15 -1.07; O 1.56 -1.39 -2.16; O 0.61 -1.57 2.60; O -2.54 0.95 -1.57; O 0.17 0.51 -3.16; O -3.15 -0.08 0.88; In -2.68 2.01 0.25; O -0.96 3.19 -0.46", "formation_energy_eV": {"r²SCAN": 0.77, "HSE06": 0.82, "DD-PBE0": 0.49, "HISS": 0.65, "HSE06, relaxed": 0.77}}, {"hydrogen_is": "a hydroxyl", "hydrogen": [{"nearest_O_Å": 0.98, "next_O_Å": 1.81, "between_those_O_Å": 2.7, "nearest_O's_metals": "In at 2.24 Å (6 O), In at 2.26 Å (6 O), In at 2.29 Å (6 O)", "Bader_charge_e": 0.62}], "trapped_electrons": {"of_the_highest_filled_level": "Ge with 3 O has 28% (and gains 1.00 e), In with 5 O has 6% (and gains 0.15 e)", "closest_of_those_metals": "Ge–In at 2.84 Å, against 4.49 in the perfect film"}, "H's_wavenumbers_cm⁻¹": [3449, 1110, 699], "film's_change": {"furthest_move": "Ge by 1.65 Å", "move_over_0.5_Å": "1 Ge and 3 O", "bonds_broken": "1 In–O and 2 Ge–O", "bonds_made": "1 In–O"}, "atoms_within_3.5_Å_xyz": "H 0.00 0.00 0.00; O 0.94 -0.27 -0.09; O -1.72 -0.17 -0.52; O -0.39 2.04 0.79; In 1.48 0.58 -2.09; In 1.23 -2.09 1.22; Ge -2.27 -1.35 0.74; O -0.53 1.39 -2.38; O -0.83 -2.52 0.96; In 2.35 0.79 1.37; In -1.87 2.04 -0.67; O -2.00 -0.23 2.13; O 1.03 -0.56 2.78; O 3.14 1.13 -0.75; In -2.44 -0.56 -2.44", "formation_energy_eV": {"r²SCAN": 0.9, "HSE06": 0.9, "DD-PBE0": 0.55, "HISS": 0.62, "HSE06, relaxed": 0.86}}], "that_level_with_the_lower_of_H⁻_and_a_hydroxyl_beside_two_trapped_electrons_eV": {"r²SCAN": 0.89, "HSE06": 0.74, "DD-PBE0": 0.42, "HISS": 0.48, "HSE06, relaxed": 0.65}, "methods_agree_on_that_one's_sign": true, "note_on_it": "In r²SCAN and HSE06 it rests on a shallow trap, whose electrons the band may take in a larger cell.", "notes": ["The defect was undone at 58 minima of charge +1, and the film gained under 0.05 eV at each."], "run_times": ["rough r²SCAN relaxations of a search, in our DFT code, 167 runs (155 to 156 atoms): 91 to 2,334 s each on 4 vCPUs (AMD EPYC, Intel Xeon).", "r²SCAN single points at the search's sites, with the search for lower states, in our DFT code (156 atoms): 3,531 s on 8 vCPUs (AMD EPYC).", "r²SCAN single points at the search's sites, with the search for lower states, in our DFT code, 3 runs (156 atoms): 87 to 97 s each on one H100.", "r²SCAN relaxation and single point, in our DFT code, 15 runs (155 to 156 atoms): 126 to 1,193 s each on 8 vCPUs (AMD EPYC, Intel Xeon).", "single points in HSE06, DD-PBE0, HISS, with the search for lower states, in our DFT code, 17 runs (155 to 156 atoms): 35 to 71 s each on one H100.", "HSE06 relaxation and single point, in our DFT code, 8 runs (155 to 156 atoms): 21 to 26 s each on one H100.", "single points in r²SCAN, HSE06, DD-PBE0, HISS, with the search for lower states, in our DFT code (155 atoms): 102 s on one H100.", "single points in HSE06, with the search for lower states, in our DFT code (155 atoms): 1,485 s on 32 vCPUs (Intel Xeon).", "single points in HSE06, DD-PBE0, HISS, with the search for lower states, in our DFT code, 11 runs (156 atoms): 701 to 1,360 s each on 16 vCPUs (AMD EPYC, Intel Xeon).", "HSE06 relaxation and single point, in our DFT code, 6 runs (156 atoms): 302 to 889 s each on 16 vCPUs (AMD EPYC, Intel Xeon).", "the whole cell's rough r²SCAN force constants, by finite differences, in our DFT code, 13 runs (156 atoms): 112 to 190 s each on one H100.", "the whole cell's rough r²SCAN force constants, by finite differences, in our DFT code, 9 runs (156 atoms): 1,862 to 3,364 s each on 16 vCPUs (AMD EPYC, Intel Xeon).", "r²SCAN saddle search and single point, in our DFT code, 14 runs (156 atoms): 157 to 737 s each on 8 vCPUs (AMD EPYC, Intel Xeon).", "HSE06 saddle search and single point, in our DFT code, 5 runs (156 atoms): 700 to 1,827 s each on 16 vCPUs (AMD EPYC, Intel Xeon).", "HSE06 saddle search and single point, in our DFT code, 9 runs (156 atoms): 27 to 35 s each on one H100.", "the molecule H₂ in each method, in our DFT code (2 atoms): 46 s on one H200.", "r²SCAN force constants by finite differences, in our DFT code, 13 runs (156 atoms): 207 to 1,069 s each on 8 vCPUs (AMD EPYC, Intel Xeon)."]}